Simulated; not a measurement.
{"formula": "YZrMn4Ge4", "space_group": "P4/mmm", "property": "orbital make-up of the electronic states", "method": {"name": "r²SCAN, with Löwdin's projections of the states", "program": "our DFT code", "known_error": "In our tests on 61 crystals, our DFT code and VASP agreed within 0.05 eV on a centre and 1 point on a share nine times in ten, but another choice of orbitals often changes a share by 10 to 60% of itself, and typically moves a centre by 0.1 eV, or by 0.3 for an early metal's d and 0.7 for a metal's p."}, "notes": ["Our DFT code projects the states on free atoms' orbitals, made orthogonal by Löwdin's method, and our own script averages over energy, so counts and shares are approximate.", "A shell's centre is the mean energy of the middle 80% of its filled states, over all its element's atoms, and its marks are the means around their 10% and 90% points. Its count includes its share of the bonds, so a formally empty shell has one too.", "Energies are from the Fermi level, and states are counted down to −12 eV, or −17 for Y 4d, Zr 4d, Ge 4s and Ge 4p. A shell may have gaps between its marks, so its centre is a mean and needn't be a level. Weight in a distant band can pull a mark far out, and the centre too.", "Densities of states are of both spins, and are converged to about 5%, except beside narrow peaks and in dips. Those at the Fermi level are averaged over about 0.1 eV, so beside a steep edge they take in its tail.", "The rest of the states lies in shells that aren't named, such as most elements' outer s, or in no orbital, as between the atoms. Most metals' empty p shells aren't projected on, so their neighbours' counts and shares take in part of that weight.", "The d shell of Y is wide enough to take in part of the neighbours' states, so its weight in the filled states and at the Fermi level can be too high.", "The remaining notes are on the crystal's structure and ground state.", "r²SCAN can give a metal moments that are too large, or that the real one lacks, and can choose the wrong order.", "r²SCAN's large moments on Mn made several metals' volumes over 5% too large in our tests."], "structure": {"cell": {"a": 3.956, "c": 11.007}, "sites": [["Y", "1a", 0, 0, 0], ["Zr", "1d", 0.5, 0.5, 0.5], ["Mn", "4i", 0, 0.5, 0.2549], ["Ge", "2g", 0, 0, 0.3903], ["Ge", "2h", 0.5, 0.5, 0.1161]], "relaxed_in": "r²SCAN", "starting_structure": "a calculated one, made by putting other elements into a structure from the Materials Project or the Crystallography Open Database and relaxing it with the learned potential PET-OMat"}, "values": {"filled_shells": {"Y 4d": {"electrons_per_atom": 2.2, "centre_eV": -2.84, "lower_mark_eV": -8.4, "upper_mark_eV": -0.3}, "Zr 4d": {"electrons_per_atom": 3.1, "centre_eV": -2.13, "lower_mark_eV": -6.2, "upper_mark_eV": -0.4}, "Mn 3d": {"electrons_per_atom": 5.7, "centre_eV": -2.96, "lower_mark_eV": -4.5, "upper_mark_eV": -0.8}, "Ge 4s": {"electrons_per_atom": 1.4, "centre_eV": -9.47, "lower_mark_eV": -11.2, "upper_mark_eV": -4.8}, "Ge 4p": {"electrons_per_atom": 3.3, "centre_eV": -3.5, "lower_mark_eV": -6.3, "upper_mark_eV": -1.1}}, "states_at_the_fermi_level_per_eV_per_atom": 0.49, "mean_states_per_eV_per_atom_in_ranges_from_the_fermi_level": {"−1.5 to 0 eV": 0.55, "−0.3 to 0 eV": 0.54, "0 to 0.3 eV": 0.4, "0 to 1.5 eV": 0.65}, "shares_at_the_fermi_level_percent": {"Mn 3d": 48, "Y 4d": 23, "Ge 4p": 11, "Zr 4d": 8, "Ge 4s": 2, "the rest": 8}, "states_at_the_fermi_level_per_eV_per_atom_of_its_element": {"Y 4d": 1.14, "Zr 4d": 0.4, "Mn 3d": 0.59, "Ge 4s": 0.02, "Ge 4p": 0.13}}, "ground_state": {"method": "r²SCAN", "program": "our DFT code", "energy_above_hull_meV_per_atom": 58, "magnetic_order": "antiferromagnetic"}, "notes_on_the_results": {"notes": ["Within 1.5 eV of the Fermi level the density of states, per eV and atom and averaged over about 0.1 eV, is highest (1.13) at +1.35 eV. Within 1.5 eV of the Fermi level it is lowest (0.32) at +0.25 eV."]}, "run_times": {"this_property": ["Our DFT code, r²SCAN single point with density of states (10 atoms, 324 k-points, 1,734-point k-mesh for the density of states, spin-polarised): 68 s on 16 vCPUs (AMD EPYC)."]}}